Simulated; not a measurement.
{"formula": "Ti6CoZn5", "space_group": "Immm", "property": "magnetic ground state among collinear orders", "method": {"name": "r²SCAN", "program": "dft", "known_error": "On metals of V to Ni other than oxides and halides in our tests, it told rightly whether a magnet has a net moment or is an antiferromagnet in 82 of 96, made strong magnets' net moments 14% too large on average, and gave moments to 13 of 22 that have no magnetic order. Its competing phases and elements may have used any of our builds. Put on one zero, their energies agreed within 0.13 meV per atom in nine of ten, but about one magnetic run in fifty ended in another state."}, "notes": ["The moments are spins alone, and a site's is that within a sphere whose radius is about 0.4 of its atom's shortest bond.", "A label such as Ti1 counts that element's sites, in the structure's order.", "r²SCAN puts the magnetic metals Cr, Fe and Co too low in energy beside many of their compounds, so one that has been made can seem unstable, most of all where that element is among its competing phases.", "Plain r²SCAN's moments in the antiferromagnetic metals that we tested were about right where the measured ones are large, but 1 to 2 μB too high where those are about 2 μB or less. Plain r²SCAN also gives moments, small or large, to many metals that have no magnetic order."], "caution": "Some of these results are doubtful; see the notes after them.", "structure": {"cell": {"a": 4.395, "b": 6.238, "c": 13.138}, "sites": [["Ti", "4g", 0, 0.2388, 0], ["Ti", "8l", 0, 0.2562, 0.3374], ["Co", "2b", 0, 0.5, 0.5], ["Zn", "2c", 0.5, 0.5, 0], ["Zn", "4i", 0, 0, 0.17], ["Zn", "4j", 0.5, 0, 0.3333]], "relaxed_in": "r²SCAN", "starting_structure": "a calculated one from the Alexandria database"}, "values": {"magnetic_order": "antiferromagnetic", "kind_of_order_is_decided_in_this_method": true, "net_moment_μB_per_formula_unit": 0.0, "site_moments_μB": {"Ti1": [0.42, -0.42], "Ti2": [0.43, -0.43, 0.17, -0.17], "Co": [1.63, -1.63]}, "list_of_orders": [{"order": "the ground state's order (spins opposed in none of the Co–Co pairs at 4.41 Å, all at 6.21 Å and half at 7.59 Å)", "energy_meV_per_magnetic_atom": -34}, {"order": "spins opposed in none of the Co–Co pairs at 4.41 Å, none at 6.21 Å and all at 7.59 Å", "energy_meV_per_magnetic_atom": -9.1}, {"order": "parallel spins", "energy_meV_per_magnetic_atom": 0}, {"order": "spins opposed in all of the Co–Co pairs at 4.41 Å, none at 6.21 Å and half at 7.59 Å", "energy_meV_per_magnetic_atom": 14.1}]}, "ground_state": {"method": "r²SCAN", "program": "dft", "energy_above_hull_meV_per_atom": 41}, "notes_on_the_results": {"notes": ["By their coarse meshes of k-points, the list's energies can be several meV off.", "Spins are parallel out to 4.39 Å, and opposed in all of the Co–Co pairs at 6.24 Å and in half at 7.60 Å. The spins form alternating (011) layers, 5.6 Å apart.", "This is the lowest state found from seven collinear starts. The list's distances and energies, per Co, are from rougher runs with fewer k-points, on the structure relaxed from parallel spins. With the two compared states relaxed and with the full k-points, this state lies 44 meV per Co below parallel spins. The list leaves out further states, from +16.1 up.", "In its magnetic order, a distortion strains the crystal by up to 0.2% and shifts atoms by up to 0.03 Å, which is averaged out in the structure that is given."]}}